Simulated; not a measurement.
{"formula": "CaPd3In2", "space_group": "P6_3/mmc", "property": "optical response and colour of a metal", "method": {"name": "r²SCAN", "program": "dft", "known_error": "In our tests on 21 metals, its reflectance near 633 nm missed the measured one by 4 percentage points in the median, but by 19 to 28 in copper, TiN and AuAl₂, and in an earlier test by 38 in VN."}, "notes": ["The spectrum is that of independent particles, without local fields or spin–orbit coupling. The free electrons' damping isn't calculated, but taken as 0.1 eV. The transitions between bands are smeared by 0.1 eV, and their lifetimes, which would smooth peaks and dips, are left out.", "A reflectance is a flat surface's at normal incidence, and the colour is that of its mirror reflection in daylight. They and ε are means over polarisations. The film is free-standing and has that mean ε, and the sunlight is AM1.5G. The sphere is far smaller than the wavelength, and a value for a range is a mean over photon energy.", "The lowest plasmon is taken as the first energy at which ε₁ rises through zero with an ε₂ under 2, or under 5 if that zero is sharp. The strongest peak of energy loss can lie far higher. Over 8 eV ε₁ often grazes zero, so the plasmon can be many eV wide, and another zero could have counted. Its energy hasn't been tested against measurement."], "caution": "The crystal's structure or ground state is in some doubt; see the notes after the results.", "structure": {"cell": {"a": 4.595, "c": 12.707}, "sites": [["Ca", "2b", 0, 0, 0.25], ["Pd", "2a", 0, 0, 0], ["Pd", "4f", "1/3", "2/3", 0.1308], ["In", "4f", "1/3", "2/3", 0.5846]], "relaxed_in": "r²SCAN", "starting_structure": "a calculated one from the Open Quantum Materials Database"}, "values": {"unscreened_plasma_energy_of_free_electrons_eV": 5.61, "least_unscreened_plasma_energy_over_polarisations_eV": 4.43, "polarisation_of_plasmon_and_onset": "across c", "lowest_plasmon_eV": 10.88, "interband_onset_eV": null, "reflectance_percent": {"450 nm": 44, "550 nm": 53, "633 nm": 70, "650 nm": 72}, "permittivity_at_633_nm": {"ε1": -9.0, "ε2": 7.1}, "interband_ε2": {"0.5 eV": 90, "0.75 eV": 45, "1 eV": 22, "1.25 eV": 13, "1.5 eV": 11, "2 eV": 6.3, "3 eV": 7.7, "5 eV": 4.8}, "plasmonic_quality_−ε1/ε2_at_633_nm": 1.3, "colour_CIELAB": {"L*": 79, "a*": 10, "b*": 12, "C*": 16}, "sunlight_absorbed_by_an_opaque_piece_percent": 31, "daylight_through_a_10_nm_film_percent": 49, "width_of_hyperbolic_range_eV": 0.0, "absorption_of_a_small_sphere_in_water_um2_per_um3": {"400 to 700 nm": 31, "700 to 1350 nm": 4.4}, "mean_interband_ε2_from_800_to_2500_nm": 30}, "ground_state": {"method": "r²SCAN", "program": "dft", "energy_above_hull_meV_per_atom": 15, "magnetic_order": "none"}, "notes_on_the_results": {"notes": ["The free electrons' plasma energy is 5.61 eV (6.1 across c and 4.4 along c). The plasmon is given for light polarised across c, where the crystal conducts best. That polarisation's ε₁ first rises through zero at 3.18 eV, but with an ε₂ of 6.2 that is too damped to count as a plasmon. The lowest zero that is sharp, or has little loss, is the plasmon at 10.88 eV.", "Up to 8 eV, the mean ε₂ of the transitions between bands has local peaks of 8.1 at 2.7 eV, 9.0 at 3.8 eV and 4.9 at 7.1 eV. For light polarised across c, the ε₂ of the transitions between bands is already over 1 at 0.3 eV, the lowest energy that is looked at, so no onset is given. A clear window, in which it stays under 1 just above the plasmon, is looked for only where the plasmon lies under 5 eV.", "At 633 nm, by axis, ε is −10 + 5.9i across c and −6.6 + 9.5i along c. Depending on the polarisation, it reflects 76% across c and 60% along c, a contrast of 16 points.", "Between 0.5 and 5 eV, a small sphere of it in water absorbs with its most prominent peak at 2.28 eV, where its cross-section for each volume is 41 μm² per μm³ and ε is −3.8 + 5.0i for the polarisation that absorbs most. By 5 eV that cross-section has risen further, to 76. The sphere's plasmon needs ε₁ near −3.5 and a small ε₂.", "From 4.86 eV to 6.39 eV, ε₁ is negative for one polarisation and positive for another, and that is the widest of several such stretches. But to count as hyperbolic it has to be larger in size than ε₂ in both, and no such range is 0.05 eV wide. Within that stretch it comes nearest at 5.44 eV, where ε is −1.4 + 4.2i across c and 1.1 + 3.4i along c.", "The remaining notes are on the crystal's structure and ground state.", "The crystal lies 15 meV per atom above another structure of this formula, one from our own calculations in space group P6mm."]}, "run_times": {"this_property": ["r²SCAN single point with independent-particle optics (12 atoms, 400 k-points, 200 bands, k·p interpolation between the k-points): 2.5 min on 4 vCPUs (AMD EPYC)."]}}